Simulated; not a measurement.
{"formula": "Au4In2Bi3", "space_group": "C2/m", "property": "Mössbauer parameters", "of": {"nucleus": "197Au"}, "method": {"name": "r²SCAN+rVV10", "program": "dft", "known_error": "Those of linear gold(I) were 11 to 38% too small, and those of square-planar gold(III) up to 1.9 mm/s off, most of all where the measured one is near zero."}, "notes": ["Spin–orbit coupling is left out, which can move the gradients at and beside Au, In and Bi. In our tests it moved some heavy elements' by next to nothing, and Bi's in Bi₂Se₃ by over half.", "The line was fitted to shifts from −1.47 to +2.45 mm/s, so one outside that range may be further off."], "structure": {"cell": {"a": 11.798, "b": 4.211, "c": 9.455, "beta": 109.85}, "sites": [["Au", "4i", 0.1156, 0, 0.6074], ["Au", "4i", 0.316, 0, 0.8744], ["In", "4i", 0.3533, 0, 0.1778], ["Bi", "2a", 0, 0, 0], ["Bi", "4i", 0.3798, 0, 0.6003]], "relaxed_in": "r²SCAN+rVV10", "starting_structure": "a calculated one from the Alexandria database"}, "values": {"sites": {"Au1": {"isomer_shift_mm_per_s": null, "quadrupole_splitting_mm_per_s": -1.67, "Vzz_1e21_V_per_m2": -15.5, "asymmetry": 0.29, "Vzz_axis": "towards a neighbouring Au"}, "Au2": {"isomer_shift_mm_per_s": null, "quadrupole_splitting_mm_per_s": -1.77, "Vzz_1e21_V_per_m2": -16.7, "asymmetry": 0.02, "Vzz_axis": "towards a neighbouring Au"}}}, "ground_state": {"method": "r²SCAN+rVV10", "program": "dft", "energy_above_hull_meV_per_atom": 101, "magnetic_order": "none"}, "notes_on_the_results": {"notes": ["The parameters are for atoms at rest. Velocities are for the γ ray of 77.3 keV. The splitting has the sign of eQVzz, for the ground level's tabulated quadrupole moment Q of +547 mb (Stone, IAEA, INDC(NDS)-0833, 2021). A site's number counts its element's sites in the structure's order.", "At Au1 the isomer shift comes out as +2.23 mm/s.", "At Au2 the isomer shift comes out as +3.57 mm/s.", "By Löwdin's projections in the DFT code, Au1's d orbitals hold 9.66 electrons, and dxy + dx²−y² − (dxz + dyz)/2 − dz² is +0.01, with z along the axis of Vzz; Au2's d orbitals hold 9.65 electrons, and dxy + dx²−y² − (dxz + dyz)/2 − dz² is +0.03, with z along the axis of Vzz. These counts move charge from anions to cations, so they compare only between sites with like neighbours, and to about 0.03 electron. A positive imbalance makes Vzz more positive, but uneven p orbitals, which aren't counted, often outweigh it.", "The isomer shift is against a source in Pt, from the density at the nucleus by a straight line that is fitted to the measured shifts of 12 sites. It misses those by nearly a fifth of their range, so the shift isn't given as a value."]}, "run_times": {"this_property": ["r²SCAN+rVV10 single point with electric field gradients (9 atoms, 1,920 k-points): 2.4 min on 16 vCPUs (Intel Xeon).", "r²SCAN+rVV10 single point with electric field gradients on a coarser k-mesh as a check (9 atoms, 972 k-points): 72 s on 4 vCPUs (Intel Xeon).", "r²SCAN+rVV10 single point (9 atoms, 480 k-points): 18 s on 16 vCPUs (AMD EPYC).", "Together these used 48 vCPU-minutes."]}}